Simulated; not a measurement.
{"series": "XPS shifts: pairs of H in oxygen vacancies in amorphous In–Ga–Zn oxides with In:Ga = 1:3", "what_changes": "Zn's share of the cations, and the rate of cooling where the members' names differ in it", "about": "These values are gathered from the members' own records, and the series may have further members that aren't given here. A pair of members is compared in the methods that have both. The methods disagree on it if two put it in opposite orders, each by more than any stated margin, and it's otherwise too close to tell if one is within that margin. Signs are counted likewise. A percentage is null where the mean size is within the margin. Agreement between methods doesn't show that they're right.", "quantities": [{"quantity": "the mean over a film of the Ga 2p shift of the nearest metal to an H on metal at charge +2, with the hole, in eV", "methods_and_checks": ["Plane-wave PAW DFT in VASP 6.6.1, with the potentials In_d, Ga_d_GW, Zn, O and H, at 450 eV, in a periodic amorphous cell of about 72 metal atoms, made self-consistent at the one k-point (¼, ¼, ¼). Each run begins with a rough one in PBEsol, which in a charged cell gives a BRMIX warning, as it starts from neutral atoms. Every run is a single point at a structure that r²SCAN relaxed in our DFT code, in a cell that a learned potential had quenched. A defect's structure is a minimum from a search about one site. It needn't be the lowest there, nor its charge the stable one. The cell has one defect for about 100 O, and a uniform background cancels any charge. Its O are matched to the perfect film's by the least movement, which also names any vacant site, and a distance from the defect is from the nearest of that site and its H. r²SCAN and LAK are meta-GGAs, and HSE06 is a screened hybrid. A shift is a core electron's binding energy, as XPS sees it, less its element's mean in the perfect cell. An initial-state shift has no hole, and is that of the depth of r²SCAN's 1s level, for the metals too. A shift with the hole comes from the cost in total energy of taking an electron from one atom's O 1s, In 3d, Ga 2p or Zn 2p shell and out of the cell, while the valence electrons relax, without spin, and the atoms and the other core electrons are held. That cost less the 1s level's depth is set against its mean over eight O, or two atoms of that metal, drawn at random from the perfect cell, and the difference is added to the initial-state shift. A defect's cell is aligned with the perfect one on the levels of the half of the atoms that lie furthest from the defect. The atoms described are any hydroxyl's O, the nearest metal to any H on metal and, where electrons are trapped, the nearby metal or pair of metals whose spheres gain most s electrons in r²SCAN. Beside an H, those must also match the metals that hold the electrons in our DFT code. If that leaves no O or no metal, the most changed one is added, which is that within 4 Å whose 1s level the defect moves most, up or down. In, Ga and Zn count as bonded to O within 2.65, 2.35 and 2.5 Å, and to H within 2.45, 2.2 and 2.25, and H to O within 1.3. An initial-state shift can have the wrong sign beside a defect: in our first 450 or so defects, r²SCAN's hole added 0.4 to 1.0 eV at a hydroxyl, and took 0.3 to 1.0 eV from a metal with trapped electrons, 0.2 ± 0.1 from a hydride's metal and 0.1 ± 0.2 from an O beside a vacancy. Beside a charged defect that was alone, with no free carriers, the shifts would be roughly 0.2 eV higher for each positive charge and lower for each negative one, which can be 100% of them, and that isn't added. The few drawn atoms leave the zero of the shifts with a hole unsure by about 0.04 eV, or 8% of a shift of 0.5 eV. In five defects' cells, a cutoff of 600 eV or four k-points moved r²SCAN's shifts by at most 0.01 eV, or 2% of their mean size. Between gases, such shifts were within about 5% of those of PySCF with all electrons, though each metal had only two or three gases. No larger cell was tried, and no second code has repeated a film. Against hydroxyls' measured O 1s shifts in eight crystalline hydroxides and oxyhydroxides, r²SCAN's were 14% (0.16 eV) off on average, mostly too small, which passes our bar of 25%. LAK's and HSE06's were 12% off. In amorphous InGaZnO₄, ZnGa₂O₄ and ZnAl₂O₄, seven separations of O 1s from a metal's line, less the same in that metal's own oxide, were 92% (0.23 eV) off in r²SCAN, which misses that bar, though the sources themselves scatter by 0.1 to 0.3 eV. The shifts of metal–metal bonds in GaSe and InSe had the right sign and were 33% too small, but are too few for a test. No shift at a vacancy or a hydride was checked. Sites with no such form, which can be most of them, give no value. Two sites that lead to one form count once, and a quantity is over those that have it in all its methods. The methods share their atoms, so they can agree on a difference that is only the sample's scatter."], "members": [{"member": "In:Ga:Zn = 1:3:2, cooled at 10 K/ps", "note": "Over 7 values, with a standard error of about 0.16. In 1, the form leaves a lasting rearrangement of the film.", "r²SCAN": 0.44, "LAK": 0.45, "HSE06": 0.46}, {"member": "In:Ga:Zn = 1:3:6, cooled at 10 K/ps", "note": "Over 6 values, with a standard error of about 0.09. In 1, the form relaxes to another structure in HSE06. In 1, the form leaves a lasting rearrangement of the film.", "r²SCAN": 0.4, "LAK": 0.41, "HSE06": 0.43}], "agreement": {"margin": 0.23, "all methods": {"on_each_member's_sign": {"agree": 2, "disagree": 0}, "on_each_pair's_order": {"agree": 0, "disagree": 0, "too_close_to_tell": 1}}, "LAK against r²SCAN": {"on_each_member's_sign": {"agree": 2, "disagree": 0}, "on_each_pair's_order": {"agree": 0, "disagree": 0, "too_close_to_tell": 1}, "mean_difference": 0.01, "mean_absolute_difference_as_percent_of_the_mean_size": 2.4, "mean_absolute_difference_in_changes_between_members_as_percent_of_their_mean_size": null}, "HSE06 against r²SCAN": {"on_each_member's_sign": {"agree": 2, "disagree": 0}, "on_each_pair's_order": {"agree": 0, "disagree": 0, "too_close_to_tell": 1}, "mean_difference": 0.025, "mean_absolute_difference_as_percent_of_the_mean_size": 6.0, "mean_absolute_difference_in_changes_between_members_as_percent_of_their_mean_size": null}}}, {"quantity": "the mean over a film of the Ga 2p shift of the nearest metal to an H on metal at charge 0, with the hole, in eV", "methods_and_checks": ["Plane-wave PAW DFT in VASP 6.6.1, with the potentials In_d, Ga_d_GW, Zn, O and H, at 450 eV, in a periodic amorphous cell of about 72 metal atoms, made self-consistent at the one k-point (¼, ¼, ¼). Each run begins with a rough one in PBEsol, which in a charged cell gives a BRMIX warning, as it starts from neutral atoms. Every run is a single point at a structure that r²SCAN relaxed in our DFT code, in a cell that a learned potential had quenched. A defect's structure is a minimum from a search about one site. It needn't be the lowest there, nor its charge the stable one. The cell has one defect for about 100 O, and a uniform background cancels any charge. Its O are matched to the perfect film's by the least movement, which also names any vacant site, and a distance from the defect is from the nearest of that site and its H. r²SCAN and LAK are meta-GGAs, and HSE06 is a screened hybrid. A shift is a core electron's binding energy, as XPS sees it, less its element's mean in the perfect cell. An initial-state shift has no hole, and is that of the depth of r²SCAN's 1s level, for the metals too. A shift with the hole comes from the cost in total energy of taking an electron from one atom's O 1s, In 3d, Ga 2p or Zn 2p shell and out of the cell, while the valence electrons relax, without spin, and the atoms and the other core electrons are held. That cost less the 1s level's depth is set against its mean over eight O, or two atoms of that metal, drawn at random from the perfect cell, and the difference is added to the initial-state shift. A defect's cell is aligned with the perfect one on the levels of the half of the atoms that lie furthest from the defect. The atoms described are any hydroxyl's O, the nearest metal to any H on metal and, where electrons are trapped, the nearby metal or pair of metals whose spheres gain most s electrons in r²SCAN. Beside an H, those must also match the metals that hold the electrons in our DFT code. If that leaves no O or no metal, the most changed one is added, which is that within 4 Å whose 1s level the defect moves most, up or down. In, Ga and Zn count as bonded to O within 2.65, 2.35 and 2.5 Å, and to H within 2.45, 2.2 and 2.25, and H to O within 1.3. An initial-state shift can have the wrong sign beside a defect: in our first 450 or so defects, r²SCAN's hole added 0.4 to 1.0 eV at a hydroxyl, and took 0.3 to 1.0 eV from a metal with trapped electrons, 0.2 ± 0.1 from a hydride's metal and 0.1 ± 0.2 from an O beside a vacancy. Beside a charged defect that was alone, with no free carriers, the shifts would be roughly 0.2 eV higher for each positive charge and lower for each negative one, which can be 100% of them, and that isn't added. The few drawn atoms leave the zero of the shifts with a hole unsure by about 0.04 eV, or 8% of a shift of 0.5 eV. In five defects' cells, a cutoff of 600 eV or four k-points moved r²SCAN's shifts by at most 0.01 eV, or 2% of their mean size. Between gases, such shifts were within about 5% of those of PySCF with all electrons, though each metal had only two or three gases. No larger cell was tried, and no second code has repeated a film. Against hydroxyls' measured O 1s shifts in eight crystalline hydroxides and oxyhydroxides, r²SCAN's were 14% (0.16 eV) off on average, mostly too small, which passes our bar of 25%. LAK's and HSE06's were 12% off. In amorphous InGaZnO₄, ZnGa₂O₄ and ZnAl₂O₄, seven separations of O 1s from a metal's line, less the same in that metal's own oxide, were 92% (0.23 eV) off in r²SCAN, which misses that bar, though the sources themselves scatter by 0.1 to 0.3 eV. The shifts of metal–metal bonds in GaSe and InSe had the right sign and were 33% too small, but are too few for a test. No shift at a vacancy or a hydride was checked. Sites with no such form, which can be most of them, give no value. Two sites that lead to one form count once, and a quantity is over those that have it in all its methods. The methods share their atoms, so they can agree on a difference that is only the sample's scatter."], "members": [{"member": "In:Ga:Zn = 1:3:2, cooled at 10 K/ps", "note": "Over 10 values, with a standard error of about 0.10. In 1, the form leaves a lasting rearrangement of the film. In 1, the form relaxes to another structure in HSE06.", "r²SCAN": 0.06, "LAK": 0.07, "HSE06": 0.06}, {"member": "In:Ga:Zn = 1:3:6, cooled at 10 K/ps", "note": "Over 7 values, with a standard error of about 0.10. In 1, the form leaves a lasting rearrangement of the film.", "r²SCAN": 0.15, "LAK": 0.14, "HSE06": 0.16}], "agreement": {"margin": 0.14, "all methods": {"on_each_member's_sign": {"agree": 0, "disagree": 0, "too_close_to_tell": 2}, "on_each_pair's_order": {"agree": 0, "disagree": 0, "too_close_to_tell": 1}}, "LAK against r²SCAN": {"on_each_member's_sign": {"agree": 0, "disagree": 0, "too_close_to_tell": 2}, "on_each_pair's_order": {"agree": 0, "disagree": 0, "too_close_to_tell": 1}, "mean_difference": 0.0, "mean_absolute_difference_as_percent_of_the_mean_size": null, "mean_absolute_difference_in_changes_between_members_as_percent_of_their_mean_size": null}, "HSE06 against r²SCAN": {"on_each_member's_sign": {"agree": 1, "disagree": 0, "too_close_to_tell": 1}, "on_each_pair's_order": {"agree": 0, "disagree": 0, "too_close_to_tell": 1}, "mean_difference": 0.005, "mean_absolute_difference_as_percent_of_the_mean_size": null, "mean_absolute_difference_in_changes_between_members_as_percent_of_their_mean_size": null}}}, {"quantity": "the mean over a film of the O 1s shift of a hydroxyl's O at charge +2, with the hole, in eV", "methods_and_checks": ["Plane-wave PAW DFT in VASP 6.6.1, with the potentials In_d, Ga_d_GW, Zn, O and H, at 450 eV, in a periodic amorphous cell of about 72 metal atoms, made self-consistent at the one k-point (¼, ¼, ¼). Each run begins with a rough one in PBEsol, which in a charged cell gives a BRMIX warning, as it starts from neutral atoms. Every run is a single point at a structure that r²SCAN relaxed in our DFT code, in a cell that a learned potential had quenched. A defect's structure is a minimum from a search about one site. It needn't be the lowest there, nor its charge the stable one. The cell has one defect for about 100 O, and a uniform background cancels any charge. Its O are matched to the perfect film's by the least movement, which also names any vacant site, and a distance from the defect is from the nearest of that site and its H. r²SCAN and LAK are meta-GGAs, and HSE06 is a screened hybrid. A shift is a core electron's binding energy, as XPS sees it, less its element's mean in the perfect cell. An initial-state shift has no hole, and is that of the depth of r²SCAN's 1s level, for the metals too. A shift with the hole comes from the cost in total energy of taking an electron from one atom's O 1s, In 3d, Ga 2p or Zn 2p shell and out of the cell, while the valence electrons relax, without spin, and the atoms and the other core electrons are held. That cost less the 1s level's depth is set against its mean over eight O, or two atoms of that metal, drawn at random from the perfect cell, and the difference is added to the initial-state shift. A defect's cell is aligned with the perfect one on the levels of the half of the atoms that lie furthest from the defect. The atoms described are any hydroxyl's O, the nearest metal to any H on metal and, where electrons are trapped, the nearby metal or pair of metals whose spheres gain most s electrons in r²SCAN. Beside an H, those must also match the metals that hold the electrons in our DFT code. If that leaves no O or no metal, the most changed one is added, which is that within 4 Å whose 1s level the defect moves most, up or down. In, Ga and Zn count as bonded to O within 2.65, 2.35 and 2.5 Å, and to H within 2.45, 2.2 and 2.25, and H to O within 1.3. An initial-state shift can have the wrong sign beside a defect: in our first 450 or so defects, r²SCAN's hole added 0.4 to 1.0 eV at a hydroxyl, and took 0.3 to 1.0 eV from a metal with trapped electrons, 0.2 ± 0.1 from a hydride's metal and 0.1 ± 0.2 from an O beside a vacancy. Beside a charged defect that was alone, with no free carriers, the shifts would be roughly 0.2 eV higher for each positive charge and lower for each negative one, which can be 100% of them, and that isn't added. The few drawn atoms leave the zero of the shifts with a hole unsure by about 0.04 eV, or 8% of a shift of 0.5 eV. In five defects' cells, a cutoff of 600 eV or four k-points moved r²SCAN's shifts by at most 0.01 eV, or 2% of their mean size. Between gases, such shifts were within about 5% of those of PySCF with all electrons, though each metal had only two or three gases. No larger cell was tried, and no second code has repeated a film. Against hydroxyls' measured O 1s shifts in eight crystalline hydroxides and oxyhydroxides, r²SCAN's were 14% (0.16 eV) off on average, mostly too small, which passes our bar of 25%. LAK's and HSE06's were 12% off. In amorphous InGaZnO₄, ZnGa₂O₄ and ZnAl₂O₄, seven separations of O 1s from a metal's line, less the same in that metal's own oxide, were 92% (0.23 eV) off in r²SCAN, which misses that bar, though the sources themselves scatter by 0.1 to 0.3 eV. The shifts of metal–metal bonds in GaSe and InSe had the right sign and were 33% too small, but are too few for a test. No shift at a vacancy or a hydride was checked. Sites with no such form, which can be most of them, give no value. Two sites that lead to one form count once, and a quantity is over those that have it in all its methods. The methods share their atoms, so they can agree on a difference that is only the sample's scatter."], "members": [{"member": "In:Ga:Zn = 1:3:2, cooled at 10 K/ps", "note": "Over 8 values, with a standard error of about 0.20. In 1, the form leaves a lasting rearrangement of the film.", "r²SCAN": 1.54, "LAK": 1.67, "HSE06": 1.56}, {"member": "In:Ga:Zn = 1:3:6, cooled at 10 K/ps", "note": "Over 8 values, with a standard error of about 0.15. In 1, the form relaxes to another structure in HSE06. In 1, the form leaves a lasting rearrangement of the film.", "r²SCAN": 1.54, "LAK": 1.67, "HSE06": 1.58}], "agreement": {"margin": 0.28, "all methods": {"on_each_member's_sign": {"agree": 2, "disagree": 0}, "on_each_pair's_order": {"agree": 0, "disagree": 0, "too_close_to_tell": 1}}, "LAK against r²SCAN": {"on_each_member's_sign": {"agree": 2, "disagree": 0}, "on_each_pair's_order": {"agree": 0, "disagree": 0, "too_close_to_tell": 1}, "mean_difference": 0.13, "mean_absolute_difference_as_percent_of_the_mean_size": 8.4, "mean_absolute_difference_in_changes_between_members_as_percent_of_their_mean_size": null}, "HSE06 against r²SCAN": {"on_each_member's_sign": {"agree": 2, "disagree": 0}, "on_each_pair's_order": {"agree": 0, "disagree": 0, "too_close_to_tell": 1}, "mean_difference": 0.03, "mean_absolute_difference_as_percent_of_the_mean_size": 1.9, "mean_absolute_difference_in_changes_between_members_as_percent_of_their_mean_size": null}}}, {"quantity": "the mean over a film of the O 1s shift of the most changed O within 4 Å at charge 0, with the hole, in eV", "methods_and_checks": ["Plane-wave PAW DFT in VASP 6.6.1, with the potentials In_d, Ga_d_GW, Zn, O and H, at 450 eV, in a periodic amorphous cell of about 72 metal atoms, made self-consistent at the one k-point (¼, ¼, ¼). Each run begins with a rough one in PBEsol, which in a charged cell gives a BRMIX warning, as it starts from neutral atoms. Every run is a single point at a structure that r²SCAN relaxed in our DFT code, in a cell that a learned potential had quenched. A defect's structure is a minimum from a search about one site. It needn't be the lowest there, nor its charge the stable one. The cell has one defect for about 100 O, and a uniform background cancels any charge. Its O are matched to the perfect film's by the least movement, which also names any vacant site, and a distance from the defect is from the nearest of that site and its H. r²SCAN and LAK are meta-GGAs, and HSE06 is a screened hybrid. A shift is a core electron's binding energy, as XPS sees it, less its element's mean in the perfect cell. An initial-state shift has no hole, and is that of the depth of r²SCAN's 1s level, for the metals too. A shift with the hole comes from the cost in total energy of taking an electron from one atom's O 1s, In 3d, Ga 2p or Zn 2p shell and out of the cell, while the valence electrons relax, without spin, and the atoms and the other core electrons are held. That cost less the 1s level's depth is set against its mean over eight O, or two atoms of that metal, drawn at random from the perfect cell, and the difference is added to the initial-state shift. A defect's cell is aligned with the perfect one on the levels of the half of the atoms that lie furthest from the defect. The atoms described are any hydroxyl's O, the nearest metal to any H on metal and, where electrons are trapped, the nearby metal or pair of metals whose spheres gain most s electrons in r²SCAN. Beside an H, those must also match the metals that hold the electrons in our DFT code. If that leaves no O or no metal, the most changed one is added, which is that within 4 Å whose 1s level the defect moves most, up or down. In, Ga and Zn count as bonded to O within 2.65, 2.35 and 2.5 Å, and to H within 2.45, 2.2 and 2.25, and H to O within 1.3. An initial-state shift can have the wrong sign beside a defect: in our first 450 or so defects, r²SCAN's hole added 0.4 to 1.0 eV at a hydroxyl, and took 0.3 to 1.0 eV from a metal with trapped electrons, 0.2 ± 0.1 from a hydride's metal and 0.1 ± 0.2 from an O beside a vacancy. Beside a charged defect that was alone, with no free carriers, the shifts would be roughly 0.2 eV higher for each positive charge and lower for each negative one, which can be 100% of them, and that isn't added. The few drawn atoms leave the zero of the shifts with a hole unsure by about 0.04 eV, or 8% of a shift of 0.5 eV. In five defects' cells, a cutoff of 600 eV or four k-points moved r²SCAN's shifts by at most 0.01 eV, or 2% of their mean size. Between gases, such shifts were within about 5% of those of PySCF with all electrons, though each metal had only two or three gases. No larger cell was tried, and no second code has repeated a film. Against hydroxyls' measured O 1s shifts in eight crystalline hydroxides and oxyhydroxides, r²SCAN's were 14% (0.16 eV) off on average, mostly too small, which passes our bar of 25%. LAK's and HSE06's were 12% off. In amorphous InGaZnO₄, ZnGa₂O₄ and ZnAl₂O₄, seven separations of O 1s from a metal's line, less the same in that metal's own oxide, were 92% (0.23 eV) off in r²SCAN, which misses that bar, though the sources themselves scatter by 0.1 to 0.3 eV. The shifts of metal–metal bonds in GaSe and InSe had the right sign and were 33% too small, but are too few for a test. No shift at a vacancy or a hydride was checked. Sites with no such form, which can be most of them, give no value. Two sites that lead to one form count once, and a quantity is over those that have it in all its methods. The methods share their atoms, so they can agree on a difference that is only the sample's scatter."], "members": [{"member": "In:Ga:Zn = 1:3:2, cooled at 10 K/ps", "note": "Over 8 values, with a standard error of about 0.16. In 1, the form leaves a lasting rearrangement of the film. In 1, the form relaxes to another structure in HSE06.", "r²SCAN": -0.27, "LAK": -0.28, "HSE06": -0.28}, {"member": "In:Ga:Zn = 1:3:6, cooled at 10 K/ps", "note": "Over 8 values, with a standard error of about 0.15. In 1, the form leaves a lasting rearrangement of the film.", "r²SCAN": 0.13, "LAK": 0.13, "HSE06": 0.13}], "agreement": {"margin": 0.22, "all methods": {"on_each_member's_sign": {"agree": 1, "disagree": 0, "too_close_to_tell": 1}, "on_each_pair's_order": {"agree": 1, "disagree": 0}}, "LAK against r²SCAN": {"on_each_member's_sign": {"agree": 1, "disagree": 0, "too_close_to_tell": 1}, "on_each_pair's_order": {"agree": 1, "disagree": 0}, "mean_difference": -0.005, "mean_absolute_difference_as_percent_of_the_mean_size": null, "mean_absolute_difference_in_changes_between_members_as_percent_of_their_mean_size": 2.5}, "HSE06 against r²SCAN": {"on_each_member's_sign": {"agree": 1, "disagree": 0, "too_close_to_tell": 1}, "on_each_pair's_order": {"agree": 1, "disagree": 0}, "mean_difference": -0.005, "mean_absolute_difference_as_percent_of_the_mean_size": null, "mean_absolute_difference_in_changes_between_members_as_percent_of_their_mean_size": 2.5}}}, {"quantity": "the mean over a film of the Zn 2p shift of the nearest metal to an H on metal at charge 0, with the hole, in eV", "methods_and_checks": ["Plane-wave PAW DFT in VASP 6.6.1, with the potentials In_d, Ga_d_GW, Zn, O and H, at 450 eV, in a periodic amorphous cell of about 72 metal atoms, made self-consistent at the one k-point (¼, ¼, ¼). Each run begins with a rough one in PBEsol, which in a charged cell gives a BRMIX warning, as it starts from neutral atoms. Every run is a single point at a structure that r²SCAN relaxed in our DFT code, in a cell that a learned potential had quenched. A defect's structure is a minimum from a search about one site. It needn't be the lowest there, nor its charge the stable one. The cell has one defect for about 100 O, and a uniform background cancels any charge. Its O are matched to the perfect film's by the least movement, which also names any vacant site, and a distance from the defect is from the nearest of that site and its H. r²SCAN and LAK are meta-GGAs, and HSE06 is a screened hybrid. A shift is a core electron's binding energy, as XPS sees it, less its element's mean in the perfect cell. An initial-state shift has no hole, and is that of the depth of r²SCAN's 1s level, for the metals too. A shift with the hole comes from the cost in total energy of taking an electron from one atom's O 1s, In 3d, Ga 2p or Zn 2p shell and out of the cell, while the valence electrons relax, without spin, and the atoms and the other core electrons are held. That cost less the 1s level's depth is set against its mean over eight O, or two atoms of that metal, drawn at random from the perfect cell, and the difference is added to the initial-state shift. A defect's cell is aligned with the perfect one on the levels of the half of the atoms that lie furthest from the defect. The atoms described are any hydroxyl's O, the nearest metal to any H on metal and, where electrons are trapped, the nearby metal or pair of metals whose spheres gain most s electrons in r²SCAN. Beside an H, those must also match the metals that hold the electrons in our DFT code. If that leaves no O or no metal, the most changed one is added, which is that within 4 Å whose 1s level the defect moves most, up or down. In, Ga and Zn count as bonded to O within 2.65, 2.35 and 2.5 Å, and to H within 2.45, 2.2 and 2.25, and H to O within 1.3. An initial-state shift can have the wrong sign beside a defect: in our first 450 or so defects, r²SCAN's hole added 0.4 to 1.0 eV at a hydroxyl, and took 0.3 to 1.0 eV from a metal with trapped electrons, 0.2 ± 0.1 from a hydride's metal and 0.1 ± 0.2 from an O beside a vacancy. Beside a charged defect that was alone, with no free carriers, the shifts would be roughly 0.2 eV higher for each positive charge and lower for each negative one, which can be 100% of them, and that isn't added. The few drawn atoms leave the zero of the shifts with a hole unsure by about 0.04 eV, or 8% of a shift of 0.5 eV. In five defects' cells, a cutoff of 600 eV or four k-points moved r²SCAN's shifts by at most 0.01 eV, or 2% of their mean size. Between gases, such shifts were within about 5% of those of PySCF with all electrons, though each metal had only two or three gases. No larger cell was tried, and no second code has repeated a film. Against hydroxyls' measured O 1s shifts in eight crystalline hydroxides and oxyhydroxides, r²SCAN's were 14% (0.16 eV) off on average, mostly too small, which passes our bar of 25%. LAK's and HSE06's were 12% off. In amorphous InGaZnO₄, ZnGa₂O₄ and ZnAl₂O₄, seven separations of O 1s from a metal's line, less the same in that metal's own oxide, were 92% (0.23 eV) off in r²SCAN, which misses that bar, though the sources themselves scatter by 0.1 to 0.3 eV. The shifts of metal–metal bonds in GaSe and InSe had the right sign and were 33% too small, but are too few for a test. No shift at a vacancy or a hydride was checked. Sites with no such form, which can be most of them, give no value. Two sites that lead to one form count once, and a quantity is over those that have it in all its methods. The methods share their atoms, so they can agree on a difference that is only the sample's scatter."], "members": [{"member": "In:Ga:Zn = 1:3:2, cooled at 10 K/ps", "note": "Over 4 values, with a standard error of about 0.15.", "r²SCAN": 0.27, "LAK": 0.23, "HSE06": 0.26}, {"member": "In:Ga:Zn = 1:3:6, cooled at 10 K/ps", "note": "Over 7 values, with a standard error of about 0.11.", "r²SCAN": 0.46, "LAK": 0.44, "HSE06": 0.44}], "agreement": {"margin": 0.22, "all methods": {"on_each_member's_sign": {"agree": 2, "disagree": 0}, "on_each_pair's_order": {"agree": 0, "disagree": 0, "too_close_to_tell": 1}}, "LAK against r²SCAN": {"on_each_member's_sign": {"agree": 2, "disagree": 0}, "on_each_pair's_order": {"agree": 0, "disagree": 0, "too_close_to_tell": 1}, "mean_difference": -0.03, "mean_absolute_difference_as_percent_of_the_mean_size": 8.2, "mean_absolute_difference_in_changes_between_members_as_percent_of_their_mean_size": null}, "HSE06 against r²SCAN": {"on_each_member's_sign": {"agree": 2, "disagree": 0}, "on_each_pair's_order": {"agree": 0, "disagree": 0, "too_close_to_tell": 1}, "mean_difference": -0.015, "mean_absolute_difference_as_percent_of_the_mean_size": 4.1, "mean_absolute_difference_in_changes_between_members_as_percent_of_their_mean_size": null}}}, {"quantity": "the mean over a film of the change from the perfect film in the mean initial-state shift of the O other than a hydroxyl's within 4 Å of the defect at charge +2, in eV", "methods_and_checks": ["Plane-wave PAW DFT in VASP 6.6.1, with the potentials In_d, Ga_d_GW, Zn, O and H, at 450 eV, in a periodic amorphous cell of about 72 metal atoms, made self-consistent at the one k-point (¼, ¼, ¼). Each run begins with a rough one in PBEsol, which in a charged cell gives a BRMIX warning, as it starts from neutral atoms. Every run is a single point at a structure that r²SCAN relaxed in our DFT code, in a cell that a learned potential had quenched. A defect's structure is a minimum from a search about one site. It needn't be the lowest there, nor its charge the stable one. The cell has one defect for about 100 O, and a uniform background cancels any charge. Its O are matched to the perfect film's by the least movement, which also names any vacant site, and a distance from the defect is from the nearest of that site and its H. r²SCAN and LAK are meta-GGAs, and HSE06 is a screened hybrid. A shift is a core electron's binding energy, as XPS sees it, less its element's mean in the perfect cell. An initial-state shift has no hole, and is that of the depth of r²SCAN's 1s level, for the metals too. A shift with the hole comes from the cost in total energy of taking an electron from one atom's O 1s, In 3d, Ga 2p or Zn 2p shell and out of the cell, while the valence electrons relax, without spin, and the atoms and the other core electrons are held. That cost less the 1s level's depth is set against its mean over eight O, or two atoms of that metal, drawn at random from the perfect cell, and the difference is added to the initial-state shift. A defect's cell is aligned with the perfect one on the levels of the half of the atoms that lie furthest from the defect. The atoms described are any hydroxyl's O, the nearest metal to any H on metal and, where electrons are trapped, the nearby metal or pair of metals whose spheres gain most s electrons in r²SCAN. Beside an H, those must also match the metals that hold the electrons in our DFT code. If that leaves no O or no metal, the most changed one is added, which is that within 4 Å whose 1s level the defect moves most, up or down. In, Ga and Zn count as bonded to O within 2.65, 2.35 and 2.5 Å, and to H within 2.45, 2.2 and 2.25, and H to O within 1.3. An initial-state shift can have the wrong sign beside a defect: in our first 450 or so defects, r²SCAN's hole added 0.4 to 1.0 eV at a hydroxyl, and took 0.3 to 1.0 eV from a metal with trapped electrons, 0.2 ± 0.1 from a hydride's metal and 0.1 ± 0.2 from an O beside a vacancy. Beside a charged defect that was alone, with no free carriers, the shifts would be roughly 0.2 eV higher for each positive charge and lower for each negative one, which can be 100% of them, and that isn't added. The few drawn atoms leave the zero of the shifts with a hole unsure by about 0.04 eV, or 8% of a shift of 0.5 eV. In five defects' cells, a cutoff of 600 eV or four k-points moved r²SCAN's shifts by at most 0.01 eV, or 2% of their mean size. Between gases, such shifts were within about 5% of those of PySCF with all electrons, though each metal had only two or three gases. No larger cell was tried, and no second code has repeated a film. Against hydroxyls' measured O 1s shifts in eight crystalline hydroxides and oxyhydroxides, r²SCAN's were 14% (0.16 eV) off on average, mostly too small, which passes our bar of 25%. LAK's and HSE06's were 12% off. In amorphous InGaZnO₄, ZnGa₂O₄ and ZnAl₂O₄, seven separations of O 1s from a metal's line, less the same in that metal's own oxide, were 92% (0.23 eV) off in r²SCAN, which misses that bar, though the sources themselves scatter by 0.1 to 0.3 eV. The shifts of metal–metal bonds in GaSe and InSe had the right sign and were 33% too small, but are too few for a test. No shift at a vacancy or a hydride was checked. Sites with no such form, which can be most of them, give no value. Two sites that lead to one form count once, and a quantity is over those that have it in all its methods. The methods share their atoms, so they can agree on a difference that is only the sample's scatter."], "members": [{"member": "In:Ga:Zn = 1:3:2, cooled at 10 K/ps", "note": "Over 8 values, with a standard error of about 0.04. In 1, the form leaves a lasting rearrangement of the film.", "r²SCAN": 0.19}, {"member": "In:Ga:Zn = 1:3:6, cooled at 10 K/ps", "note": "Over 8 values, with a standard error of about 0.01. In 1, the form relaxes to another structure in HSE06. In 1, the form leaves a lasting rearrangement of the film.", "r²SCAN": 0.19}]}, {"quantity": "the mean over a film of the change from the perfect film in the mean initial-state shift of the O within 4 Å of the defect at charge 0, in eV", "methods_and_checks": ["Plane-wave PAW DFT in VASP 6.6.1, with the potentials In_d, Ga_d_GW, Zn, O and H, at 450 eV, in a periodic amorphous cell of about 72 metal atoms, made self-consistent at the one k-point (¼, ¼, ¼). Each run begins with a rough one in PBEsol, which in a charged cell gives a BRMIX warning, as it starts from neutral atoms. Every run is a single point at a structure that r²SCAN relaxed in our DFT code, in a cell that a learned potential had quenched. A defect's structure is a minimum from a search about one site. It needn't be the lowest there, nor its charge the stable one. The cell has one defect for about 100 O, and a uniform background cancels any charge. Its O are matched to the perfect film's by the least movement, which also names any vacant site, and a distance from the defect is from the nearest of that site and its H. r²SCAN and LAK are meta-GGAs, and HSE06 is a screened hybrid. A shift is a core electron's binding energy, as XPS sees it, less its element's mean in the perfect cell. An initial-state shift has no hole, and is that of the depth of r²SCAN's 1s level, for the metals too. A shift with the hole comes from the cost in total energy of taking an electron from one atom's O 1s, In 3d, Ga 2p or Zn 2p shell and out of the cell, while the valence electrons relax, without spin, and the atoms and the other core electrons are held. That cost less the 1s level's depth is set against its mean over eight O, or two atoms of that metal, drawn at random from the perfect cell, and the difference is added to the initial-state shift. A defect's cell is aligned with the perfect one on the levels of the half of the atoms that lie furthest from the defect. The atoms described are any hydroxyl's O, the nearest metal to any H on metal and, where electrons are trapped, the nearby metal or pair of metals whose spheres gain most s electrons in r²SCAN. Beside an H, those must also match the metals that hold the electrons in our DFT code. If that leaves no O or no metal, the most changed one is added, which is that within 4 Å whose 1s level the defect moves most, up or down. In, Ga and Zn count as bonded to O within 2.65, 2.35 and 2.5 Å, and to H within 2.45, 2.2 and 2.25, and H to O within 1.3. An initial-state shift can have the wrong sign beside a defect: in our first 450 or so defects, r²SCAN's hole added 0.4 to 1.0 eV at a hydroxyl, and took 0.3 to 1.0 eV from a metal with trapped electrons, 0.2 ± 0.1 from a hydride's metal and 0.1 ± 0.2 from an O beside a vacancy. Beside a charged defect that was alone, with no free carriers, the shifts would be roughly 0.2 eV higher for each positive charge and lower for each negative one, which can be 100% of them, and that isn't added. The few drawn atoms leave the zero of the shifts with a hole unsure by about 0.04 eV, or 8% of a shift of 0.5 eV. In five defects' cells, a cutoff of 600 eV or four k-points moved r²SCAN's shifts by at most 0.01 eV, or 2% of their mean size. Between gases, such shifts were within about 5% of those of PySCF with all electrons, though each metal had only two or three gases. No larger cell was tried, and no second code has repeated a film. Against hydroxyls' measured O 1s shifts in eight crystalline hydroxides and oxyhydroxides, r²SCAN's were 14% (0.16 eV) off on average, mostly too small, which passes our bar of 25%. LAK's and HSE06's were 12% off. In amorphous InGaZnO₄, ZnGa₂O₄ and ZnAl₂O₄, seven separations of O 1s from a metal's line, less the same in that metal's own oxide, were 92% (0.23 eV) off in r²SCAN, which misses that bar, though the sources themselves scatter by 0.1 to 0.3 eV. The shifts of metal–metal bonds in GaSe and InSe had the right sign and were 33% too small, but are too few for a test. No shift at a vacancy or a hydride was checked. Sites with no such form, which can be most of them, give no value. Two sites that lead to one form count once, and a quantity is over those that have it in all its methods. The methods share their atoms, so they can agree on a difference that is only the sample's scatter."], "members": [{"member": "In:Ga:Zn = 1:3:2, cooled at 10 K/ps", "note": "Over 8 values, with a standard error of about 0.03. In 1, the form leaves a lasting rearrangement of the film. In 1, the form relaxes to another structure in HSE06.", "r²SCAN": 0.03}, {"member": "In:Ga:Zn = 1:3:6, cooled at 10 K/ps", "note": "Over 8 values, with a standard error of about 0.02. In 1, the form leaves a lasting rearrangement of the film.", "r²SCAN": 0.0}]}, {"quantity": "the mean over a film of the change from the perfect film in the number of the cell's O other than a hydroxyl's with an initial-state shift of over +0.8 eV at charge +2", "methods_and_checks": ["Plane-wave PAW DFT in VASP 6.6.1, with the potentials In_d, Ga_d_GW, Zn, O and H, at 450 eV, in a periodic amorphous cell of about 72 metal atoms, made self-consistent at the one k-point (¼, ¼, ¼). Each run begins with a rough one in PBEsol, which in a charged cell gives a BRMIX warning, as it starts from neutral atoms. Every run is a single point at a structure that r²SCAN relaxed in our DFT code, in a cell that a learned potential had quenched. A defect's structure is a minimum from a search about one site. It needn't be the lowest there, nor its charge the stable one. The cell has one defect for about 100 O, and a uniform background cancels any charge. Its O are matched to the perfect film's by the least movement, which also names any vacant site, and a distance from the defect is from the nearest of that site and its H. r²SCAN and LAK are meta-GGAs, and HSE06 is a screened hybrid. A shift is a core electron's binding energy, as XPS sees it, less its element's mean in the perfect cell. An initial-state shift has no hole, and is that of the depth of r²SCAN's 1s level, for the metals too. A shift with the hole comes from the cost in total energy of taking an electron from one atom's O 1s, In 3d, Ga 2p or Zn 2p shell and out of the cell, while the valence electrons relax, without spin, and the atoms and the other core electrons are held. That cost less the 1s level's depth is set against its mean over eight O, or two atoms of that metal, drawn at random from the perfect cell, and the difference is added to the initial-state shift. A defect's cell is aligned with the perfect one on the levels of the half of the atoms that lie furthest from the defect. The atoms described are any hydroxyl's O, the nearest metal to any H on metal and, where electrons are trapped, the nearby metal or pair of metals whose spheres gain most s electrons in r²SCAN. Beside an H, those must also match the metals that hold the electrons in our DFT code. If that leaves no O or no metal, the most changed one is added, which is that within 4 Å whose 1s level the defect moves most, up or down. In, Ga and Zn count as bonded to O within 2.65, 2.35 and 2.5 Å, and to H within 2.45, 2.2 and 2.25, and H to O within 1.3. An initial-state shift can have the wrong sign beside a defect: in our first 450 or so defects, r²SCAN's hole added 0.4 to 1.0 eV at a hydroxyl, and took 0.3 to 1.0 eV from a metal with trapped electrons, 0.2 ± 0.1 from a hydride's metal and 0.1 ± 0.2 from an O beside a vacancy. Beside a charged defect that was alone, with no free carriers, the shifts would be roughly 0.2 eV higher for each positive charge and lower for each negative one, which can be 100% of them, and that isn't added. The few drawn atoms leave the zero of the shifts with a hole unsure by about 0.04 eV, or 8% of a shift of 0.5 eV. In five defects' cells, a cutoff of 600 eV or four k-points moved r²SCAN's shifts by at most 0.01 eV, or 2% of their mean size. Between gases, such shifts were within about 5% of those of PySCF with all electrons, though each metal had only two or three gases. No larger cell was tried, and no second code has repeated a film. Against hydroxyls' measured O 1s shifts in eight crystalline hydroxides and oxyhydroxides, r²SCAN's were 14% (0.16 eV) off on average, mostly too small, which passes our bar of 25%. LAK's and HSE06's were 12% off. In amorphous InGaZnO₄, ZnGa₂O₄ and ZnAl₂O₄, seven separations of O 1s from a metal's line, less the same in that metal's own oxide, were 92% (0.23 eV) off in r²SCAN, which misses that bar, though the sources themselves scatter by 0.1 to 0.3 eV. The shifts of metal–metal bonds in GaSe and InSe had the right sign and were 33% too small, but are too few for a test. No shift at a vacancy or a hydride was checked. Sites with no such form, which can be most of them, give no value. Two sites that lead to one form count once, and a quantity is over those that have it in all its methods. The methods share their atoms, so they can agree on a difference that is only the sample's scatter."], "members": [{"member": "In:Ga:Zn = 1:3:2, cooled at 10 K/ps", "note": "Over 8 values, with a standard error of about 0.60. In 1, the form leaves a lasting rearrangement of the film.", "r²SCAN": 1.38}, {"member": "In:Ga:Zn = 1:3:6, cooled at 10 K/ps", "note": "Over 8 values, with a standard error of about 0.44. In 1, the form relaxes to another structure in HSE06. In 1, the form leaves a lasting rearrangement of the film.", "r²SCAN": 0.88}]}, {"quantity": "the mean over a film of the change from the perfect film in the number of the cell's O with an initial-state shift of over +0.8 eV at charge 0", "methods_and_checks": ["Plane-wave PAW DFT in VASP 6.6.1, with the potentials In_d, Ga_d_GW, Zn, O and H, at 450 eV, in a periodic amorphous cell of about 72 metal atoms, made self-consistent at the one k-point (¼, ¼, ¼). Each run begins with a rough one in PBEsol, which in a charged cell gives a BRMIX warning, as it starts from neutral atoms. Every run is a single point at a structure that r²SCAN relaxed in our DFT code, in a cell that a learned potential had quenched. A defect's structure is a minimum from a search about one site. It needn't be the lowest there, nor its charge the stable one. The cell has one defect for about 100 O, and a uniform background cancels any charge. Its O are matched to the perfect film's by the least movement, which also names any vacant site, and a distance from the defect is from the nearest of that site and its H. r²SCAN and LAK are meta-GGAs, and HSE06 is a screened hybrid. A shift is a core electron's binding energy, as XPS sees it, less its element's mean in the perfect cell. An initial-state shift has no hole, and is that of the depth of r²SCAN's 1s level, for the metals too. A shift with the hole comes from the cost in total energy of taking an electron from one atom's O 1s, In 3d, Ga 2p or Zn 2p shell and out of the cell, while the valence electrons relax, without spin, and the atoms and the other core electrons are held. That cost less the 1s level's depth is set against its mean over eight O, or two atoms of that metal, drawn at random from the perfect cell, and the difference is added to the initial-state shift. A defect's cell is aligned with the perfect one on the levels of the half of the atoms that lie furthest from the defect. The atoms described are any hydroxyl's O, the nearest metal to any H on metal and, where electrons are trapped, the nearby metal or pair of metals whose spheres gain most s electrons in r²SCAN. Beside an H, those must also match the metals that hold the electrons in our DFT code. If that leaves no O or no metal, the most changed one is added, which is that within 4 Å whose 1s level the defect moves most, up or down. In, Ga and Zn count as bonded to O within 2.65, 2.35 and 2.5 Å, and to H within 2.45, 2.2 and 2.25, and H to O within 1.3. An initial-state shift can have the wrong sign beside a defect: in our first 450 or so defects, r²SCAN's hole added 0.4 to 1.0 eV at a hydroxyl, and took 0.3 to 1.0 eV from a metal with trapped electrons, 0.2 ± 0.1 from a hydride's metal and 0.1 ± 0.2 from an O beside a vacancy. Beside a charged defect that was alone, with no free carriers, the shifts would be roughly 0.2 eV higher for each positive charge and lower for each negative one, which can be 100% of them, and that isn't added. The few drawn atoms leave the zero of the shifts with a hole unsure by about 0.04 eV, or 8% of a shift of 0.5 eV. In five defects' cells, a cutoff of 600 eV or four k-points moved r²SCAN's shifts by at most 0.01 eV, or 2% of their mean size. Between gases, such shifts were within about 5% of those of PySCF with all electrons, though each metal had only two or three gases. No larger cell was tried, and no second code has repeated a film. Against hydroxyls' measured O 1s shifts in eight crystalline hydroxides and oxyhydroxides, r²SCAN's were 14% (0.16 eV) off on average, mostly too small, which passes our bar of 25%. LAK's and HSE06's were 12% off. In amorphous InGaZnO₄, ZnGa₂O₄ and ZnAl₂O₄, seven separations of O 1s from a metal's line, less the same in that metal's own oxide, were 92% (0.23 eV) off in r²SCAN, which misses that bar, though the sources themselves scatter by 0.1 to 0.3 eV. The shifts of metal–metal bonds in GaSe and InSe had the right sign and were 33% too small, but are too few for a test. No shift at a vacancy or a hydride was checked. Sites with no such form, which can be most of them, give no value. Two sites that lead to one form count once, and a quantity is over those that have it in all its methods. The methods share their atoms, so they can agree on a difference that is only the sample's scatter."], "members": [{"member": "In:Ga:Zn = 1:3:2, cooled at 10 K/ps", "note": "Over 8 values, with a standard error of about 0.23. In 1, the form leaves a lasting rearrangement of the film. In 1, the form relaxes to another structure in HSE06.", "r²SCAN": -0.12}, {"member": "In:Ga:Zn = 1:3:6, cooled at 10 K/ps", "note": "Over 8 values, with a standard error of about 0.23. In 1, the form leaves a lasting rearrangement of the film.", "r²SCAN": 0.12}]}]}